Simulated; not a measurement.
{"formula": "C14H4Cl2N2O6", "space_group": "P2_1/c", "property": "refractive index and optical absorption", "method": {"name": "r²SCAN+rVV10 by independent particles, moved to HSE06's gap, without excitons, local fields, phonons or spin–orbit coupling", "program": "dft", "known_error": "In our tests on three crystals of molecules or rare-gas atoms the refractive index was 6 to 9% too high, partly because their relaxed cells are denser than the measured ones."}, "notes": ["Local fields, which are strong in a molecule or a molecular ion, would lower the index most along its bonds, and can halve the birefringence, though they hardly changed a carbonate's.", "The onsets rest on HSE06's gap, which is too narrow in such crystals, and leave out excitons, which lower a real edge and so take back much of that error, or reverse it. In our two tests, that gap lay 0.3 and 0.4 eV above the measured edge of absorption.", "Coordinates of k are in the reciprocal axes of the conventional cell.", "The remaining notes are on the crystal's structure and ground state.", "In a crystal of molecules, the gap in r²SCAN+rVV10 was typically 35 to 45% narrower than by G₀W₀ in our tests."], "structure": {"cell": {"a": 5.858, "b": 11.328, "c": 9.735, "beta": 95.28}, "sites": [["C", "4e", 0.0118, 0.1303, 0.4933], ["C", "4e", 0.0237, 0.2464, 0.9804], ["C", "4e", 0.1357, 0.5709, 0.9126], ["C", "4e", 0.1511, 0.0601, 0.4156], ["C", "4e", 0.1764, 0.1939, 0.8973], ["C", "4e", 0.3019, 0.1158, 0.3347], ["C", "4e", 0.3189, 0.2373, 0.3249], ["H", "4e", 0.1829, 0.0988, 0.8902], ["H", "4e", 0.4407, 0.2225, 0.7615], ["O", "4e", 0.2376, 0.6249, 0.8286], ["O", "4e", 0.3636, 0.5123, 0.184], ["O", "4e", 0.4114, 0.043, 0.1302], ["N", "4e", 0.4585, 0.0487, 0.2542], ["Cl", "4e", 0.1523, 0.6515, 0.4413]], "relaxed_in": "r²SCAN+rVV10", "starting_structure": "a measured one from the Crystallography Open Database"}, "values": {"refractive_index_at_long_wavelengths": 1.93, "electronic_permittivity": 3.73, "refractive_index_at_589_nm": 2.03, "refractive_index_at_589_nm_by_polarisation": {"at 47° from a": 1.72, "along b": 2.16, "at 41° from c": 2.18}, "birefringence_at_long_wavelengths": 0.395, "birefringence_at_589_nm": 0.468, "abbe_number": 11, "onset_of_direct_absorption_at_1_per_μm_eV": 3.19, "onset_above_band_gap_eV": 0.03, "onset_of_direct_absorption_at_10_per_μm_eV": 3.3, "direct_absorption_at_589_nm_per_μm": 0, "efficiency_of_an_ideal_solar_cell_0.5_μm_thick_by_direct_absorption_percent": 2.7}, "ground_state": {"method": "r²SCAN+rVV10", "program": "dft", "energy_above_hull_meV_per_atom": 497, "magnetic_order": "none"}, "notes_on_the_results": {"notes": ["Every transition is moved up by 0.88 eV, which makes the least direct gap 3.19 eV, as in HSE06. The band gap in HSE06 is 3.16 eV, and without phonons nothing is absorbed between the two.", "The transition across r²SCAN+rVV10's least direct gap, at a point near k = (0, 0.33, 0), is weak: its Kane energy 2|p|²/m is 0.02 eV, as a mean over polarisations. That is summed over the 2 transitions within about 0.03 eV of the lowest. The first transition at that point whose mean Kane energy is 1 eV or more lies 1.07 eV higher.", "Some polarisation reaches 1 per μm at 3.19 eV, and at 3.37 eV all of them do, a spread of 0.18 eV. The first polarisation lies along b and the last at 43° from c, 90° apart.", "Up to 10 eV, the mean ε₂, smoothed by 0.1 eV, has 9 peaks, of which the lowest in energy and the most prominent are 3.1 at 3.4 eV, 5.0 at 4.3 eV, 4.6 at 6.1 eV and 2.8 at 7.6 eV.", "Sunlight (AM1.5G) offers 1.2 mA/cm² above the band gap of 3.16 eV, of which a film 500 nm thick on a mirror, with no reflection at its front, absorbs 1.0. With only the radiative loss of a perfect absorber with that gap, a film's efficiency would be 2.7%.", "The remaining notes are on the crystal's structure and ground state.", "The crystal's relaxation began in space group P2_1 with 56 atoms in the primitive cell, and ended within 0.03 Å of the higher symmetry of space group P2_1/c."]}, "run_times": {"this_property": ["HSE06 single point with band energies (56 atoms, 20 k-points, bands at 9 k-points): 2.8 min on 32 vCPUs (Intel Xeon).", "r²SCAN+rVV10 single point with independent-particle optics (56 atoms, 36 k-points, 18-point k-mesh for the optics, 267 bands, k·p interpolation between the k-points): 94 s on 16 vCPUs (Intel Xeon).", "r²SCAN+rVV10 single point with independent-particle optics (56 atoms, 36 k-points, 1 k-point for the optics, 75 empty bands): 61 s on 16 vCPUs (Intel Xeon).", "Together these used 2.2 vCPU-hours."]}}